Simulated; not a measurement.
{"formula": "RbAgYCl6", "space_group": "C2", "property": "relaxed structure and formation energy", "method": {"name": "r²SCAN+rVV10", "program": "dft"}, "notes": ["The hull is built from a list of measured and predicted phases of these elements, in the same method. Most of those were relaxed by a learned potential and then loosely by DFT, which in a few left the potential's cell as it was.", "In our tests the cohesive energies of 22 transition metals missed by 0.4 eV per atom on average, and a compound carries its elements' errors in proportion.", "A label such as Cl1 counts that element's sites, in the structure's order.", "The formation energy is relative to bcc Rb, fcc Ag, hcp Y (ferromagnetic in r²SCAN+rVV10, unlike the real metal; the moments lower that metal by about 40 meV per Y atom) and Cl₂ molecules.", "Our list of phases has no other structure of this formula, so none was compared.", "Its gap is called direct or indirect in the zone of the magnetic cell, which is twice as large as the crystal's primitive cell and folds its bands.", "Without a U, the gap in r²SCAN+rVV10 of a compound with moments on an open d shell can be several times too narrow.", "r²SCAN+rVV10 can choose the wrong magnetic order, or give one to a crystal that really has none."], "caution": "Some of these results are doubtful; see the notes after them.", "values": {"formation_energy_eV_per_atom": -1.89, "energy_above_hull_meV_per_atom": 71, "cohesive_energy_eV_per_atom": 3.69, "band_gap_eV": 0.64, "gap_is_direct": false, "least_direct_gap_eV": 0.75, "density_g_per_cm3": 2.93, "volume_Å3_per_atom": 31.22, "magnetic_order": "antiferromagnetic", "kind_of_order_is_decided_in_this_method": false, "net_moment_μB_per_formula_unit": 0.0, "dimensions_of_bonding": 3, "is_polar": true, "nearest_neighbours_Å": {"Ag–Cl": 2.46, "Y–Cl": 2.57, "Rb–Cl": 3.23}, "neighbours": {"Rb": "6 Cl (4 at 3.23 and 2 at 3.25 Å) [RbCl₆ octahedron, angles 80 to 111°]", "Ag": "6 Cl (2 at 2.46, 2 at 2.48 and 2 at 2.96 Å) [AgCl₆ octahedron, uneven bonds, angles 82 to 100°]", "Y": "6 Cl (2 at 2.57, 2 at 2.68 and 2 at 2.69 Å) [YCl₆ octahedron, angles 78 to 109°]", "Cl1": "1 Ag at 2.46 Å, 1 Y at 2.69 Å and 1 Rb at 3.23 Å", "Cl2": "1 Y at 2.57 Å, 1 Ag at 2.96 Å and 1 Rb at 3.25 Å", "Cl3": "1 Ag at 2.48 Å, 1 Y at 2.68 Å and 1 Rb at 3.23 Å"}, "shortest_distances_of_other_pairs_Å": {"Ag–Y": 3.88}, "lowest_mixture_of_other_formulas": [{"formula": "RbAgCl3", "space_group": "Pm-3m", "share_of_atoms": 0.556, "formation_energy_eV_per_atom": -1.366, "structure_is_from": "the Materials Project"}, {"formula": "YCl3", "space_group": "Cmcm", "share_of_atoms": 0.444, "formation_energy_eV_per_atom": -2.705, "structure_is_from": "our own calculations"}], "energy_above_that_mixture_meV_per_atom": 71}, "structure": {"cell": {"a": 7.082, "b": 11.212, "c": 7.099, "beta": 94.46}, "sites": [["Rb", "2a", 0, 0, 0], ["Ag", "2b", 0, 0.3153, 0.5], ["Y", "2b", 0, 0.6617, 0.5], ["Cl", "4c", 0.124, 0.4749, 0.7139], ["Cl", "4c", 0.1815, 0.7952, 0.7456], ["Cl", "4c", 0.1865, 0.163, 0.6877]], "relaxed_in": "r²SCAN+rVV10", "before_relaxation": {"source": "a calculated one from the Alexandria database", "space_group": "C2", "cell": {"a": 7.237, "b": 11.506, "c": 7.351, "beta": 93.89}, "sites": [["Rb", "2a", 0, 0, 0], ["Ag", "2b", 0, 0.3205, 0.5], ["Y", "2b", 0, 0.6652, 0.5], ["Cl", "4c", 0.1194, 0.48, 0.7067], ["Cl", "4c", 0.1705, 0.7959, 0.7403], ["Cl", "4c", 0.1856, 0.1697, 0.6803]]}}, "notes_on_the_results": {"notes": ["DFT reaches this structure both by itself and after a learned potential has taken the relaxation's first steps. No distortion of lower symmetry was looked for, except any that an order of spins or orbitals brings, so the crystal may be unstable against one.", "The lowest orders that were compared lie within 1 meV per magnetic atom of each other, so in this method the crystal would order only below about 10 K, if at all, unless other pairs of spins couple more strongly.", "Through its 6 Cl, Ag shares edges with 3 Y. Through its 6 Cl, Y shares edges with 3 Ag. That count leaves out Rb.", "The YCl₃ in the mixture lies 29 meV per atom below a measured form, which is in space group C2/m (COD 1528118).", "The magnetic order is undecided, since the lowest states are too close to rank with confidence.", "The gap depends on the order: in r²SCAN+rVV10 and on the same k-points, another state, with a net moment of 1.0 μB per formula unit, has a gap that is 0.06 eV narrower."], "on_the_method": {"known_error": "On compounds with a large volume per atom in our tests, it missed measured formation enthalpies by 0.06 eV per atom and volumes by 1.7% on average. Its competing phases and elements may have used any of our builds. Put on one zero, their energies agreed within 0.13 meV per atom in nine of ten, but about one magnetic run in fifty ended in another state."}}, "run_times": {"relaxation_and_ground_state": ["The learned potential PET-MAD, first guess at the structure, which DFT may not use (9 atoms): 10 s on 4 vCPUs (Intel Xeon).", "r²SCAN+rVV10 single point, 4 runs (9 atoms): from 19 s (64 k-points, light settings) to 33 s (32 k-points, spin-polarised) on 4 vCPUs (Intel Xeon), summing to 1.8 min.", "r²SCAN+rVV10 single point, 8 runs (spin-polarised): from 13 s to 32 s (both of those: 18 atoms, 32 k-points, light settings) on 16 vCPUs, summing to 2.9 min.", "r²SCAN+rVV10 relaxation, 2 runs (9 atoms, spin-polarised): 12 s (32 k-points, 5 steps) and 33 s (60 k-points, 9 steps) on 16 vCPUs (Intel Xeon).", "r²SCAN+rVV10 single point with band energies, 2 runs (18 atoms, 64 k-points, spin-polarised): 59 s (bands at 93 k-points) and 60 s (bands at 49 k-points) on 16 vCPUs (Intel Xeon).", "Together these used 98 vCPU-minutes."]}}